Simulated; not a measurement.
{"formula": "Ba2LaF8", "space_group": "Immm", "property": "electric field gradients and quadrupole couplings", "method": {"name": "r²SCAN", "program": "dft", "known_error": "In our tests on 74 crystals, none a known magnet or with a U, 83 quadrupole couplings lay typically 10% from the measured ones, but small ones can be far off, and in four salts with nearly degenerate d orbitals Fe's Mössbauer splittings were mostly 1.6 to 3 times too large."}, "notes": ["The gradients are for atoms at rest. Vzz is the tensor's principal value of largest size. A coupling is the size of eQVzz/h, for the isotope's tabulated quadrupole moment Q (Stone, IAEA, INDC(NDS)-0833, 2021). A site's number counts its element's sites in the structure's order.", "The gradients are those of the magnetic state, whose order, uneven filling of the orbitals or slight distortion can give a site a gradient or an asymmetry that the structure's symmetry forbids. Where it makes a site's atoms differ, the largest is given. An NQR line leaves out the hyperfine field of that order, which would split it.", "The remaining notes are on the crystal's structure and ground state.", "r²SCAN can give a metal moments that are too large, or that the real one lacks, and can choose the wrong order."], "caution": "Some of these results are doubtful; see the notes after them.", "values": {"sites": {"Ba": {"Vzz_1e21_V_per_m2": -7.02, "asymmetry": 0.82, "isotope": "137Ba", "quadrupole_coupling_size_MHz": 40.0, "highest_NQR_line_MHz": 22.1}, "La": {"Vzz_1e21_V_per_m2": 11.0, "asymmetry": 0.28, "Vzz_axis": "along a", "isotope": "139La", "quadrupole_coupling_size_MHz": 54.9, "highest_NQR_line_MHz": 11.7}, "F1": {"Vzz_1e21_V_per_m2": 3.76, "asymmetry": 0.65}, "F2": {"Vzz_1e21_V_per_m2": 17.6, "asymmetry": 0.01}, "F3": {"Vzz_1e21_V_per_m2": 2.39, "asymmetry": 0.6}}}, "structure": {"cell": {"a": 4.425, "b": 5.963, "c": 12.85}, "sites": [["Ba", "4i", 0, 0, 0.3222], ["La", "2a", 0, 0, 0], ["F", "4h", 0, 0.2744, 0.5], ["F", "4j", 0.5, 0, 0.1824], ["F", "8l", 0, 0.2586, 0.1396]], "relaxed_in": "r²SCAN", "starting_structure": "a calculated one from the Alexandria database"}, "ground_state": {"method": "r²SCAN", "program": "dft", "energy_above_hull_meV_per_atom": 59, "magnetic_order": "ferromagnetic", "kind_of_order_is_decided_in_this_method": false}, "notes_on_the_results": {"notes": ["At Ba, F1, F2 and F3, a coarser mesh of k-points may change the gradient by up to a quarter, or by 0.04 × 10²¹ V/m² where it is small.", "Where the asymmetry is near 1, Vzz's sign and axis say little.", "The remaining notes are on the crystal's structure and ground state.", "The crystal's relaxation began in space group C2/m with 11 atoms in the primitive cell, and ended within 0.03 Å of the higher symmetry of space group Immm.", "The magnetic order is undecided, since the lowest states are too close to rank with confidence.", "The ground state's Fermi level lies about 0.2 eV below a gap of about 6.6 eV, with 1 hole between them for every 11 atoms. The crystal's carriers and moments are those of holes in its anions' p bands. A functional without exact exchange spreads such holes too far, and so can a hybrid on the same symmetric structure. A real crystal would probably trap them, on single anions or in bonds between two, and not be a magnetic metal."]}, "run_times": {"this_property": ["r²SCAN single point with electric field gradients, 2 runs (11 atoms, spin-polarised): 26 s (540 k-points) and 51 s (1,125 k-points) on 16 vCPUs (AMD EPYC)."]}}